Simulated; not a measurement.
{"formula": "CuCdGaS3", "space_group": "Cm", "property": "piezoelectric response", "method": {"name": "r²SCAN, from the Berry phases and stresses of strained cells, the Born charges and the vibrations at Γ, at 0 K", "program": "dft", "known_error": "In our tests of r²SCAN on three crystals like wurtzite, d₃₃ was 2 to 20% from the measured one, and a soft crystal's coefficients, or those whose electrons' and atoms' parts largely cancel, can be much further off."}, "notes": ["The coefficients are the independent ones of one domain, in Voigt's notation, with x along a and y in the plane of a and b. e is for a held strain, and d for a free crystal.", "The remaining notes are on the crystal's structure and ground state.", "r²SCAN puts Cu's and Ag's filled d levels too high, so such a compound's gap is typically 0.6 to 1.1 eV too narrow, and can close."], "structure": {"cell": {"a": 12.859, "b": 3.847, "c": 5.548, "beta": 115.39}, "sites": [["Cu", "2a", 0, 0, 0], ["Cd", "2a", 0.3315, 0, 0.3166], ["Ga", "2a", 0.6579, 0, 0.6318], ["S", "2a", 0.1497, 0, 0.87], ["S", "2a", 0.5075, 0, 0.2279], ["S", "2a", 0.8307, 0, 0.6121]], "relaxed_in": "r²SCAN", "starting_structure": "a calculated one, made by putting other elements into a structure from the Materials Project or the Crystallography Open Database and relaxing it with the learned potential PET-OMat"}, "values": {"largest_longitudinal_e_C_per_m2": 0.32, "largest_longitudinal_d_pC_per_N": 4.1, "largest_shear_d_pC_per_N": 6.7, "size_of_hydrostatic_d_pC_per_N": 0.2, "largest_longitudinal_g_mV_m_per_N": 45.7, "largest_thickness_coupling_k2_percent": 0.9, "largest_shear_thickness_coupling_k2_percent": 1.6, "largest_clamped_film_e31f_C_per_m2": 0.28, "largest_harvesting_figure_GPa": 0.8, "e_C_per_m2": {"e11": 0.31, "e12": -0.13, "e13": -0.13, "e15": -0.07, "e24": 0.15, "e26": -0.13, "e31": -0.01, "e32": 0.06, "e33": -0.04, "e35": -0.12}, "d_pC_per_N": {"d11": 4.0, "d12": -1.7, "d13": -2.2, "d15": -1.3, "d24": 2.9, "d26": -6.0, "d31": -0.3, "d32": 0.3, "d33": 0.1, "d35": -3.9}, "elastic_constants_GPa": {"C11": 125, "C12": 43.7, "C13": 57.3, "C22": 117, "C23": 56.7, "C33": 114, "C44": 35.1, "C55": 31.4, "C66": 18.4, "C15": -3.4, "C25": -9.0, "C35": 14.1, "C46": -7.7}}, "ground_state": {"method": "r²SCAN", "program": "dft", "energy_above_hull_meV_per_atom": 28, "magnetic_order": "none"}, "notes_on_the_results": {"notes": ["The longitudinal e is largest in size along (x, y, z) = (−1.00, 0.00, 0.09), at −0.32 C/m². Of that, +0.70 comes from the electrons with the atoms held, and −1.02 from the atoms' shifts.", "A plate's most nearly longitudinal thickness vibration has a coupling k² of up to 0.9%, with the plate's normal along (x, y, z) = (−1.00, 0.00, 0.07). Along it, the static permittivity with the cell held is 9.9, and the stiffness against stretching is 126 GPa. A shear thickness vibration's k² is up to 1.6%, with the normal along (x, y, z) = (0.87, 0.00, 0.48). Its motion is along (x, y, z) = (−0.53, 0.00, 0.85), with an e of 0.24 C/m² in size and a stiffness at zero field of 38.8 GPa. The static permittivity along that normal is 10.0.", "In a film that its substrate holds in the plane, the transverse coefficient e₃₁,f, which is the charge on its faces for a stretch in the plane, is up to 0.28 C/m² in size, with the film's normal along (x, y, z) = (0.54, 0.76, 0.35). With that normal, e₃₁,f is +0.28 C/m² for a stretch along (x, y, z) = (0.83, −0.42, −0.36), against −0.14 for one across that. Of the +0.28, −0.61 comes from the electrons with the atoms held, and +0.89 from the atoms' shifts. The harvesting figure e₃₁,f²/ε is up to 0.8 GPa, with the normal along (x, y, z) = (0.55, 0.75, 0.37), where the film's relative permittivity is 10.7.", "In size, the largest longitudinal d is 4.1 pC/N, along (x, y, z) = (−1.00, 0.00, 0.07). The largest voltage coefficient g of a plate with electrodes on its faces, which is d over the free crystal's permittivity, both along its normal, is 45.7 mV m/N, along (x, y, z) = (−1.00, 0.00, 0.07). The largest shear coefficient of any cut is 6.7 pC/N in size, with the field along b, and the shear in a plane that contains the field. The hydrostatic coefficient, which is the polarisation that an equal pressure on all sides gives, is 0.2 pC/N in size."]}, "run_times": {"this_property": ["r²SCAN DFPT Γ-point phonons, permittivity and Born charges with their ground state (6 atoms, 320 k-points, further k-points of its own for the field's response): 63 s on 16 vCPUs (AMD EPYC).", "r²SCAN single point with Berry-phase polarisation, 9 runs (6 atoms, 1,152 k-points): 29 to 67 s each on 16 vCPUs (AMD EPYC), summing to 7.2 min.", "Together these used 2.2 vCPU-hours."]}}